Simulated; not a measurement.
{"formula": "Rb2Ag2GeS4", "space_group": "C2/c", "property": "band gap under pressure", "method": {"name": "r²SCAN+rVV10, from cells of slightly less and more volume with the shape and atoms relaxed, at 0 K", "program": "dft", "known_error": "In our tests of r²SCAN on nine mostly stiff crystals without moments, the gap's dE/d ln V was on average 1.0 eV from the measured one and its dE/dP 7 meV per GPa, though a soft crystal's error per GPa can be many times that."}, "notes": ["The remaining notes are on the crystal's structure and ground state.", "r²SCAN+rVV10 puts Cu's and Ag's filled d levels too high, so such a compound's gap is typically 0.6 to 1.1 eV too narrow, and can close."], "caution": "Some of these results are doubtful; see the notes after them.", "structure": {"cell": {"a": 7.435, "b": 21.874, "c": 6.32, "beta": 115.92}, "sites": [["Rb", "4e", 0, 0.0605, 0.25], ["Rb", "4e", 0, 0.8093, 0.25], ["Ag", "4e", 0, 0.314, 0.25], ["Ag", "4e", 0, 0.4633, 0.25], ["Ge", "4e", 0, 0.6235, 0.25], ["S", "8f", 0.2027, 0.3179, 0.6608], ["S", "8f", 0.2057, 0.4346, 0.0488]], "relaxed_in": "r²SCAN+rVV10", "starting_structure": "a measured one from the Crystallography Open Database"}, "values": {"gap_slope_with_pressure_meV_per_GPa": 20.8, "gap_slope_with_log_volume_eV": -0.5, "least_direct_gap_slope_with_log_volume_eV": null, "hydrostatic_bulk_modulus_GPa": 24.1}, "ground_state": {"method": "r²SCAN+rVV10", "program": "dft", "energy_above_hull_meV_per_atom": 0, "band_gap_eV": 2.36, "magnetic_order": "none"}, "notes_on_the_results": {"notes": ["With 2% less and more volume (steps of 0.02 in ln V), and the shape and atoms relaxed, the pressure changes by +0.51 and −0.46 GPa, which is a bulk modulus of 24.1 GPa. Each 1% of volume changes a by 0.44%, b by 0.31% and c by 0.27%, and the angles too.", "The r²SCAN+rVV10 gap changes by +6 meV when squeezed and by −14 meV when stretched, so dE/d ln V is −0.50 eV and dE/dP is 20.8 meV per GPa. The two sides differ, so that slope is rough.", "The least direct gap changes by −11 meV when squeezed and by 0 meV when stretched. Those make no single slope. The squeezed side alone gives a dE/d ln V of 0.55 eV and the stretched side −0.02, and neither counts as a result.", "A slope of under 1 eV in the volume is within the method's error, so even its sign is unsure."]}, "run_times": {"this_property": ["r²SCAN+rVV10 relaxation in a fixed cell, 9 runs (18 atoms, 90 k-points): from 17 s (1 step) to 39 s (6 steps) on 16 vCPUs (AMD EPYC), summing to 4.2 min.", "r²SCAN+rVV10 single point with band energies, 3 runs (18 atoms, 24 k-points, bands at 36 k-points): 11 to 12 s each on 16 vCPUs (AMD EPYC), summing to 34 s.", "Together these used 77 vCPU-minutes."]}}